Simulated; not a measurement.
{"fragment": "HI", "formula": "HI", "covered_by": "CO*, 14 in the cell, or 12.5 a nm²", "face": "Mo(110)", "about": "Part of a network of reactions for the thermal atomic layer deposition of Mo on itself. The slab was cut from the crystal at rev-vdW-DF2's lattice (a = 3.149 Å), and is 6.7 Å thick, with its lowest 50% of atoms held. In rev-vdW-DF2's tests of this slab with Cl, CO and an adatom, a finer k-mesh than the energies' moved an energy of adsorption by up to 0.03 eV (1.5%), a wider cell (where the site was the same) by 0.02 eV (0.8%), and more held layers by 0.02 eV (0.9%), where the percentages are of those energies' mean size. ", "method": "Plane-wave PAW DFT in our DFT code. rev-vdW-DF2 made the structures and vibrations, from starts that learned potentials proposed, and r²SCAN+rVV10, optB88-vdW and RPBE are single points on those structures. optB88-vdW is close kin to rev-vdW-DF2, so their agreement shows little. RPBE has no dispersion, so it binds large fragments too weakly, to the slab and to each other. A star marks what is adsorbed. Energies are electronic, with no zero-point energy unless they say so. PET-MAD ran with D3 dispersion. The slab is Mo64, with its lowest 32 atoms held, in a cell of 1.12 nm² by 27.5 Å, with a dipole correction. Its k-mesh is 2×2 shifted for structures and 3×3 for energies, which are extrapolated from a Gaussian smearing of 0.2 eV. Each energy had a search for lower electronic states. rev-vdW-DF2's also tested for a magnet, and the other methods have spin only where it found one. In a bond or a structure the slab's atoms are marked (s) and the layer's (l), and z is from the slab's highest atom under the layer alone. Atoms count as bonded within 1.22 times the sum of their covalent radii plus 0.1 Å, and hollows of different stacking aren't told apart. Wavenumbers are with the slab held still, so by the reduced mass the stretch of a bond to one of its atoms is too low, by up to about half where that atom is much the lighter. The layer is held still too, so the stretch of a heavy atom's bond to one of its light atoms can be several times too low. The layer's copies are spectators, and whatever the equation names is added to them. Every structure has that same count, which stay whole on the slab but are arranged anew, and its energy is taken against the layer alone, as its own search arranged it, which needn't be the lowest way. What is added can squeeze the spectators into the rest of a small cell, which can cost more than on a wide face at this coverage. Only a metal atom that is added, bare or in a complex, may bond to spectators, and not if one of its ligands is their like. Any other bond to one counts as another species, and so as another step. Whether such a layer would form, or last at a process's temperature, isn't tested here.", "the_layer_alone_in_rev-vdW-DF2": {"copies_by_their_bonds": {"C to 1 Mo": 6, "C to 2 Mo": 4, "C to 3 Mo": 4}}, "known_errors": ["Against 9 binding energies of H, O and small molecules on Ru, Rh and Ir, derived from measurements, the mean absolute error was 0.33 eV (29% of the mean size) in rev-vdW-DF2, 0.49 (43%) in r²SCAN+rVV10, 0.33 (29%) in optB88-vdW and 0.29 (25%) in RPBE. In rev-vdW-DF2, all of them were too strong. RPBE's error is mostly that of NH₃ and two alkanes, which it binds too weakly or not at all. In rev-vdW-DF2, 7 differences between them of over 0.2 eV (0.61 on average) were 25% off, and 100% had the right sign. So rev-vdW-DF2 missed our pass mark (0.2 eV and 25%, with differences under 50% off and 85% right in sign). Trends between faces are barely tested. No measured case had a halogen, a precursor or a large ligand, or was on Mo or a compound.", "That check is of clean faces. Among spectators only two values were checked, water's binding among O on Ru and CO's barrier to burning among O on Rh (with 0.44 of a layer, against the measured 0.5), and the mean absolute error was 0.18 eV (20% of the mean size) in rev-vdW-DF2, 0.33 (37%) in r²SCAN+rVV10, 0.18 (21%) in optB88-vdW and 0.27 (30%) in RPBE. These are too few for a pass.", "A lower arrangement may exist. A fragment that is no step's reactant has seldom had such a start.", "Of 161 random states and tops on covered faces, a search twice as long from another seed found one lower by over 0.1 eV for 29 (18%), by 1.12 eV at most, and only a higher one for 25. It found one for 1 of the 2 that had none.", "In 14 random cases with no spin in the narrower cells, VASP's r²SCAN+rVV10 gave the saddles' heights over their two ends within 0.008 eV of this program's on average (1.0% of their mean size), and 0.04 eV at worst."], "search": "The learned potential PET-MAD relaxed 72 starts, and then 32 changes to the lowest. Some were set aside, as it broke up (5 starts); it bonded to a spectator (3 starts); two spectators came within bonding distance (2 starts). Another learned potential relaxed the lowest again. DFT relaxed 5 of the proposed structures.", "reaction": "HI(g) → HI*", "its_energy_eV": {"covered": {"rev-vdW-DF2": -0.15, "r²SCAN+rVV10": -0.15, "optB88-vdW": -0.21, "RPBE": 0.06, "range": "0.27 eV, 189% of their mean size (0.06 eV without RPBE)", "signs": "differ, but only by RPBE's"}, "clean": {"rev-vdW-DF2": -0.91, "r²SCAN+rVV10": -1.01, "optB88-vdW": -0.89, "RPBE": -0.32}}, "rise_from_the_clean_face_eV": {"rev-vdW-DF2": 0.77, "r²SCAN+rVV10": 0.85, "optB88-vdW": 0.68, "RPBE": 0.38, "range": "0.47 eV, 70% of their mean size (0.17 eV without RPBE)", "signs": "agree"}, "in_rev-vdW-DF2": {"bonded": "it lies clear of the slab", "bonded_on_the_clean_face": "I to 2 Mo", "bonds_to_the_slab_Å": "none, and the nearest contact is 5.75 Å", "own_bonds_Å": {"I1–H2": 1.63}, "bader_charge_e": 0.07, "bader_charges_e": {"I1": 0.11, "H2": -0.04}, "work_function_eV": {"the_layer_alone": 6.69, "with_it": 6.58}, "wavenumbers_cm-1": "10 12 25 53 120 2228", "to_the_nearest_spectators_Å": ["I1–O(l) 3.59", "H2–O(l) 3.65", "I1–O(l) 3.72"], "structure_Å": "I1 0.00 0.00 5.99; H2 -1.46 -0.50 5.49; O(l) -1.31 0.72 2.73; O(l) -3.85 -0.76 2.74; O(l) 1.62 -0.75 2.74"}, "notes": ["HI* is bound differently on the clean face (I to 2 Mo), so the two faces' values are of unlike states."], "doubts": ["Some of these results are doubtful; see the notes after them."], "notes_on_the_results": {"doubts": ["In rev-vdW-DF2 1 of 5 starts of HI* on the clean face didn't stay as they were. The lowest of those became H* + I*, 2.49 eV below the given state, which may be short-lived."]}, "run_times": ["a search for a fragment's layers with the learned potential PET-MAD (104 atoms): 2,762 s on 16 vCPUs (AMD EPYC).", "anneals by molecular dynamics, and relaxations with a learned potential, and not DFT (92 atoms): 118 s on one shared H100.", "relaxations with a learned potential, and not DFT, 2 runs (92 to 94 atoms): 1 to 2 s each on one shared H100.", "rev-vdW-DF2 relaxation of a slab in our DFT code, 9 runs (92 to 94 atoms): 68 to 419 s each on 16 vCPUs (AMD EPYC, Intel Xeon).", "rev-vdW-DF2 single point on a slab in our DFT code, with a search for lower electronic states, 4 runs (92 to 94 atoms): 29 to 798 s each on 16 vCPUs (AMD EPYC, Intel Xeon).", "a search for a fragment's poses with the learned potential PET-MAD (66 atoms): 102 s on 16 vCPUs (AMD EPYC).", "a search for a fragment's poses among spectators with the learned potential PET-MAD (94 atoms): 381 s on 16 vCPUs (AMD EPYC).", "r²SCAN+rVV10 single point on a slab in our DFT code, with a search for lower electronic states, 2 runs (92 to 94 atoms): 184 to 217 s each on 16 vCPUs (AMD EPYC).", "optB88-vdW single point on a slab in our DFT code, with a search for lower electronic states, 2 runs (92 to 94 atoms): 70 to 208 s each on 16 vCPUs (AMD EPYC, Intel Xeon).", "RPBE single point on a slab in our DFT code, with a search for lower electronic states, 2 runs (92 to 94 atoms): 76 to 222 s each on 16 vCPUs (Intel Xeon).", "rev-vdW-DF2 force constants of an adsorbate by finite differences in our DFT code (94 atoms): 248 s on 16 vCPUs (AMD EPYC)."]}